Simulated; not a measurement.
{"material": "amorphous SiO₂/largely crystalline HfO₂ with an oxide layer of 50% P and 50% V, at 10.9×10¹⁴ cations/cm²", "family": "thinner and thicker dipole layers between amorphous silica and largely crystalline hafnia", "design": {"dopant": "P", "codopant": "V", "share": 50, "cations": 12}, "added_cations_1e14_per_cm2": {"P": 5.44, "V": 5.44}, "method": "Learned potentials made this structure. NEP89 quenched the two films, and PET-MAD relaxed them, and then, with every mass set to 25 u, melted the middle of the stack at 5000 K, held it at 3200 K for 4.5 ps, cooled it to 1400 K in 9 ps and then to 100 K, and relaxed it. r²SCAN at 500 eV (PAW, Γ point, dipole correction) then relaxed it for up to 12 steps, towards 0.12 eV/Å. Atoms tagged 0 stayed where the potentials put them, and those tagged 2 moved as one body. The undoped stacks' and crystalline oxides' values were calculated beforehand in the DFT code, with the same PAW files. A threshold shift is the vacuum step of a blank, which is the same stack with a layer of HfO₂, less this stack's. In trials with P alone, at eight cations a cell, no chain of bonds joined the silica to the hafnia in 3 of 16 cells. The shift of such a cell is that of two separate faces with the oxide between them, and not of a bonded gate stack. The blank's layer has as many cations as this one. What HSE06 adds to the blank is taken from a blank with eight. No cell was tested for whether bonds still join the silica to the hafnia.", "check_against_measurements": "At this dose the method failed its check. With La, Al and Y, mean shifts from the blank were 0.37 V off, where predicting no shift gives 0.29, though the three came out in the measured order. From the stack with no layer, which wasn't the check's zero, they were 0.20 V off. The measured values were interpolated or scaled from other doses, and the other elements and quantities are unchecked at this one. No measured shift was compared for P. No measured shift was compared for V.", "limits": "There is no silicon channel, gate metal or fixed charge, and the layer was put at the interface by hand. The potentials have no explicit long-range electrostatics. PET-MAD's energies favour large dipoles more than r²SCAN's do, so it probably exaggerates differences between layers. The slab's free faces can set its gap. The melt's height is fixed by an assumed volume for each oxide, which the added thickness mostly repeats.", "note": "This is one small glass. Its step scatters from glass to glass by 0.6 to 1.2 V, depending on the layer, so only the mean of many is a prediction. A state's shares are as the DFT code divides it among the atoms, and another division would give other shares.", "zero_of_the_shifts": "The blank only adds HfO₂ to HfO₂, which should shift nothing, yet its vacuum step lies 0.41 ± 0.05 V from that of the stack with no layer, for an unknown cause. So the zero of these shifts is unsure by about that much, and those from the blank were mostly more negative than the measured ones.", "r2SCAN": {"vacuum_step_hafnia_less_silica_eV": -1.423, "slab_gap_eV": 1.868, "highest_filled_state_shares": {"O": 0.94, "Si": 0.01, "Hf": 0.0, "P": 0.04, "V": 0.01}, "lowest_empty_state_shares": {"O": 0.24, "Si": 0.0, "Hf": 0.03, "P": 0.0, "V": 0.72}, "threshold_shift_V": -0.855, "largest_force_left_eV_per_angstrom": 0.086, "dopants": {"P": {"effective_coordination_number": 3.92, "oxygen_bond_angstrom": 1.531, "share_of_its_oxygens_on_Si": 0.13, "share_of_its_oxygens_on_Hf": 0.52}, "V": {"effective_coordination_number": 3.88, "oxygen_bond_angstrom": 1.724, "share_of_its_oxygens_on_Si": 0.04, "share_of_its_oxygens_on_Hf": 0.48}}, "Si_O_Si_bridges": 46, "oxygens_on_one_Si": 4, "O_O_bonds": 0}, "structure_from_the_learned_potentials": {"cell_angstrom": [10.5, 10.5, 32.0], "elements": "O O O Si O O Si O O Si Si Si O O Si Si O Si O Si O Si Si Si O O Si O Si O O O Si Si O O Si O O Si O O Si O O O O O O O O O O Si O Si Si O O Si O O O O O O O O Si O O O O Hf Hf O O O O O O O O Hf Hf O O Hf O O O Hf O O O O Hf Hf O O O O Hf O Hf O O O Hf O Hf Hf O O O O O Hf Hf Hf O O O Hf Hf O O Hf O Hf O O O Hf O Hf O O O O Hf O Hf O P O V O O O V P O P O V O O O P O O V O O O O P O O O V O O V O P O O O O O O O O O", "tags": "011011110011110001000010000011011101011110111101000011001110011110001010212112212221211212111111112222111222212212111221122122111222221121122211111111111111111111111111111111111111111111", "positions_angstrom": [[9.99, 1.163, 5.321], [6.755, 1.389, 10.682], [4.946, 9.06, 12.85], [6.334, 0.602, 7.11], [10.141, 8.206, 9.28], [8.306, 5.261, 12.48], [9.024, 3.944, 13.005], [0.394, 9.367, 11.345], [8.33, 4.993, 7.813], [7.31, 4.896, 9.077], [0.08, 1.663, 9.188], [4.173, 8.61, 9.712], [8.246, 9.606, 10.539], [0.684, 2.638, 10.32], [10.016, 8.405, 7.701], [2.273, 7.023, 6.931], [2.165, 5.665, 6.033], [7.756, 6.49, 11.616], [5.89, 4.426, 8.397], [10.462, 2.546, 6.11], [2.137, 4.033, 8.102], [7.879, 7.685, 5.887], [4.054, 3.522, 11.024], [8.198, 4.75, 6.196], [9.816, 9.944, 7.2], [5.176, 10.099, 6.558], [4.969, 8.501, 6.78], [7.59, 0.715, 6.092], [6.991, 2.871, 11.272], [7.322, 6.192, 10.056], [8.616, 7.689, 7.325], [5.564, 3.612, 11.657], [1.171, 3.778, 11.348], [9.556, 8.685, 10.717], [2.608, 6.528, 8.456], [7.73, 3.706, 10.087], [9.007, 10.452, 5.875], [2.683, 3.512, 11.952], [3.824, 4.76, 10.014], [7.752, 0.454, 9.828], [2.571, 0.258, 11.414], [3.49, 7.952, 6.336], [4.942, 7.516, 12.366], [9.03, 7.476, 11.616], [9.069, 1.324, 9.577], [3.647, 6.758, 16.173], [8.546, 9.016, 5.124], [0.075, 3.888, 12.534], [6.987, 0.029, 8.476], [0.841, 7.789, 6.98], [8.214, 6.169, 5.354], [1.482, 3.083, 5.749], [4.437, 7.485, 10.834], [4.084, 0.706, 11.052], [6.249, 7.796, 6.042], [5.566, 3.624, 6.998], [2.447, 5.143, 9.257], [6.45, 6.978, 12.42], [1.02, 0.351, 9.229], [2.477, 4.132, 6.517], [10.492, 2.224, 7.692], [8.055, 2.757, 12.495], [4.78, 10.047, 10.173], [2.559, 8.852, 9.635], [4.035, 2.098, 10.239], [5.664, 2.043, 7.311], [4.088, 3.887, 6.37], [4.992, 8.235, 8.369], [1.61, 9.925, 10.417], [6.736, 4.058, 5.95], [1.292, 5.122, 10.407], [9.41, 3.754, 5.766], [3.599, 0.366, 24.862], [7.914, 3.433, 18.834], [2.186, 5.623, 25.347], [8.628, 1.372, 18.879], [7.606, 2.085, 23.229], [8.807, 2.124, 26.827], [8.809, 9.12, 26.828], [0.311, 4.05, 22.424], [1.071, 0.373, 25.062], [6.322, 3.874, 25.062], [0.749, 9.124, 26.874], [2.697, 4.171, 18.836], [10.103, 0.372, 26.454], [8.2, 9.224, 18.642], [1.345, 5.62, 20.82], [2.187, 9.122, 25.348], [6.41, 2.653, 20.267], [8.808, 5.624, 26.83], [9.886, 1.737, 22.153], [8.709, 3.668, 22.582], [4.368, 0.702, 20.815], [7.769, 9.007, 23.24], [7.914, 5.527, 23.094], [2.636, 9.65, 17.408], [4.296, 6.952, 18.223], [3.784, 0.341, 22.745], [8.85, 7.367, 24.87], [3.557, 9.12, 26.82], [8.851, 0.368, 24.871], [0.749, 2.124, 26.875], [0.719, 7.192, 19.525], [4.86, 9.242, 22.67], [1.161, 2.266, 21.521], [6.323, 0.375, 25.062], [3.598, 3.87, 24.864], [1.07, 3.873, 25.059], [4.85, 7.373, 26.449], [1.314, 2.998, 19.768], [7.439, 9.124, 25.355], [2.185, 2.124, 25.347], [2.186, 9.407, 23.185], [5.997, 2.123, 26.876], [5.009, 5.736, 22.589], [9.467, 7.145, 20.574], [7.78, 5.31, 18.563], [4.85, 0.372, 26.448], [10.103, 3.872, 26.453], [8.555, 0.33, 22.716], [0.558, 9.18, 18.923], [1.072, 7.372, 25.061], [6.324, 7.374, 25.064], [4.005, 4.135, 22.863], [4.85, 3.872, 26.448], [5.997, 5.622, 26.876], [7.038, 7.392, 21.074], [7.9, 7.164, 19.098], [2.276, 5.384, 23.116], [7.437, 2.124, 25.354], [3.556, 2.121, 26.818], [3.558, 5.624, 26.819], [0.75, 5.622, 26.874], [10.103, 7.372, 26.453], [2.042, 6.104, 18.45], [8.649, 7.304, 22.496], [3.6, 7.368, 24.863], [2.431, 2.167, 23.133], [4.235, 2.386, 18.9], [8.848, 3.871, 24.871], [7.438, 5.624, 25.356], [5.997, 9.125, 26.875], [5.156, 7.523, 21.715], [1.27, 6.975, 14.869], [5.676, 10.379, 13.29], [0.259, 8.876, 16.302], [2.929, 7.312, 14.784], [7.593, 0.021, 20.992], [0.438, 2.742, 15.474], [0.12, 5.13, 16.153], [0.99, 9.877, 17.469], [9.878, 3.838, 15.912], [10.23, 9.451, 22.386], [5.286, 1.759, 17.925], [6.357, 2.767, 17.582], [3.989, 10.136, 15.992], [4.884, 9.074, 16.761], [9.129, 3.357, 17.112], [4.071, 7.543, 20.14], [1.209, 9.431, 21.972], [5.134, 0.142, 14.705], [3.867, 6.768, 13.326], [10.306, 7.03, 16.167], [5.958, 0.509, 18.587], [6.15, 7.427, 18.308], [4.954, 2.329, 22.602], [0.044, 6.473, 22.86], [1.56, 2.027, 16.371], [3.042, 9.008, 14.852], [8.628, 3.802, 20.685], [0.727, 1.179, 17.401], [7.609, 0.14, 19.278], [7.124, 10.388, 13.162], [3.575, 3.674, 20.924], [4.869, 2.314, 20.748], [8.982, 3.917, 14.65], [0.972, 5.455, 22.273], [8.967, 7.099, 15.377], [2.321, 1.114, 15.48], [1.539, 8.249, 21.116], [4.453, 1.274, 16.774], [4.451, 5.071, 18.556], [4.874, 0.954, 12.452], [1.687, 0.258, 21.311], [9.842, 7.012, 17.928], [2.253, 3.18, 17.096]]}, "structure_after_r2SCAN": {"cell_angstrom": [10.5, 10.5, 32.0], "elements": "O O O Si O O Si O O Si Si Si O O Si Si O Si O Si O Si Si Si O O Si O Si O O O Si Si O O Si O O Si O O Si O O O O O O O O O O Si O Si Si O O Si O O O O O O O O Si O O O O Hf Hf O O O O O O O O Hf Hf O O Hf O O O Hf O O O O Hf Hf O O O O Hf O Hf O O O Hf O Hf Hf O O O O O Hf Hf Hf O O O Hf Hf O O Hf O Hf O O O Hf O Hf O O O O Hf O Hf O P O V O O O V P O P O V O O O P O O V O O O O P O O O V O O V O P O O O O O O O O O", "tags": "011011110011110001000010000011011101011110111101000011001110011110001010212112212221211212111111112222111222212212111221122122111222221121122211111111111111111111111111111111111111111111", "positions_angstrom": [[9.99, 1.163, 5.321], [6.798, 1.388, 10.688], [4.961, 9.086, 12.877], [6.334, 0.602, 7.11], [10.152, 8.205, 9.276], [8.345, 5.277, 12.558], [9.068, 3.942, 13.044], [0.39, 9.411, 11.322], [8.33, 4.993, 7.813], [7.31, 4.896, 9.077], [0.108, 1.647, 9.179], [4.194, 8.594, 9.734], [8.233, 9.57, 10.533], [0.698, 2.625, 10.316], [10.016, 8.405, 7.701], [2.273, 7.023, 6.931], [2.165, 5.665, 6.033], [7.814, 6.484, 11.64], [5.89, 4.426, 8.397], [10.462, 2.546, 6.11], [2.137, 4.033, 8.102], [7.879, 7.685, 5.887], [4.076, 3.522, 11.004], [8.198, 4.75, 6.196], [9.816, 9.944, 7.2], [5.176, 10.099, 6.558], [4.969, 8.501, 6.78], [7.59, 0.715, 6.092], [7.022, 2.873, 11.271], [7.348, 6.17, 10.09], [8.616, 7.689, 7.325], [5.586, 3.608, 11.641], [1.19, 3.768, 11.336], [9.57, 8.687, 10.711], [2.608, 6.528, 8.456], [7.754, 3.699, 10.078], [9.007, 10.452, 5.875], [2.705, 3.502, 11.931], [3.836, 4.76, 10.0], [7.77, 0.434, 9.824], [2.592, 0.265, 11.407], [3.49, 7.952, 6.336], [5.01, 7.536, 12.41], [9.099, 7.453, 11.61], [9.11, 1.273, 9.583], [4.018, 6.743, 16.381], [8.546, 9.016, 5.124], [0.101, 3.885, 12.526], [6.987, 0.029, 8.476], [0.841, 7.789, 6.98], [8.214, 6.169, 5.354], [1.482, 3.083, 5.749], [4.466, 7.489, 10.887], [4.1, 0.711, 11.03], [6.249, 7.796, 6.042], [5.566, 3.624, 6.998], [2.452, 5.141, 9.251], [6.528, 7.034, 12.435], [1.077, 0.353, 9.201], [2.477, 4.132, 6.517], [10.492, 2.224, 7.692], [8.068, 2.785, 12.518], [4.8, 10.036, 10.181], [2.58, 8.83, 9.666], [4.058, 2.1, 10.213], [5.664, 2.043, 7.311], [4.088, 3.887, 6.37], [4.992, 8.235, 8.369], [1.632, 9.93, 10.408], [6.736, 4.058, 5.95], [1.298, 5.116, 10.401], [9.41, 3.754, 5.766], [3.938, 0.207, 25.054], [8.191, 3.355, 19.008], [2.526, 5.463, 25.539], [8.901, 1.306, 19.049], [7.937, 1.936, 23.419], [9.147, 1.965, 27.018], [9.149, 8.961, 27.019], [0.636, 3.921, 22.576], [1.411, 0.214, 25.253], [6.662, 3.715, 25.254], [1.089, 8.964, 27.065], [2.87, 4.06, 19.058], [10.443, 0.213, 26.646], [8.459, 9.158, 18.83], [1.666, 5.497, 20.969], [2.527, 8.963, 25.539], [6.636, 2.581, 20.424], [9.148, 5.465, 27.021], [10.219, 1.602, 22.344], [9.038, 3.517, 22.77], [4.708, 0.507, 20.984], [8.104, 8.859, 23.42], [8.247, 5.38, 23.288], [3.019, 9.755, 17.58], [4.577, 6.736, 18.443], [4.11, 0.182, 22.926], [9.19, 7.208, 25.061], [3.897, 8.961, 27.012], [9.191, 0.209, 25.062], [1.088, 1.964, 27.066], [1.005, 7.136, 19.692], [5.156, 9.073, 22.857], [1.488, 2.128, 21.704], [6.663, 0.216, 25.253], [3.937, 3.711, 25.055], [1.409, 3.713, 25.251], [5.19, 7.213, 26.64], [1.503, 2.85, 19.934], [7.778, 8.965, 25.546], [2.525, 1.965, 25.538], [2.505, 9.237, 23.386], [6.336, 1.964, 27.067], [5.303, 5.511, 22.728], [9.772, 7.046, 20.741], [8.15, 5.232, 18.756], [5.19, 0.213, 26.639], [10.443, 3.713, 26.645], [8.879, 0.188, 22.897], [0.942, 9.141, 19.12], [1.412, 7.213, 25.252], [6.664, 7.215, 25.255], [4.289, 3.922, 23.053], [5.19, 3.713, 26.64], [6.337, 5.463, 27.068], [7.331, 7.239, 21.26], [8.179, 7.091, 19.266], [2.589, 5.236, 23.287], [7.777, 1.965, 25.545], [3.895, 1.962, 27.009], [3.897, 5.465, 27.01], [1.09, 5.462, 27.065], [10.442, 7.213, 26.644], [2.312, 6.018, 18.612], [8.961, 7.154, 22.668], [3.939, 7.209, 25.054], [2.745, 2.022, 23.35], [4.44, 2.226, 19.075], [9.188, 3.712, 25.062], [7.778, 5.464, 25.547], [6.337, 8.966, 27.066], [5.455, 7.338, 21.921], [1.571, 6.852, 15.132], [5.706, 10.407, 13.264], [0.687, 8.824, 16.517], [3.22, 7.263, 15.004], [7.883, -0.046, 21.169], [0.626, 2.746, 15.58], [0.161, 5.097, 16.291], [1.354, 9.864, 17.662], [9.992, 3.78, 15.986], [10.566, 9.337, 22.565], [5.549, 1.733, 18.087], [6.576, 2.802, 17.811], [4.287, 10.184, 16.109], [5.321, 9.189, 16.75], [9.242, 3.233, 17.159], [4.379, 7.384, 20.349], [1.543, 9.295, 22.17], [5.176, 0.229, 14.668], [4.041, 6.766, 13.469], [10.584, 7.005, 16.326], [6.251, 0.479, 18.707], [6.419, 7.282, 18.454], [5.257, 2.144, 22.768], [0.368, 6.341, 23.014], [1.749, 2.035, 16.485], [3.282, 8.945, 15.082], [8.883, 3.66, 20.885], [0.937, 1.13, 17.485], [7.876, 0.079, 19.451], [7.152, 10.395, 13.119], [3.734, 3.411, 21.146], [5.115, 2.14, 20.903], [9.128, 3.863, 14.698], [1.299, 5.325, 22.429], [9.282, 7.238, 15.507], [2.572, 1.191, 15.593], [1.857, 8.117, 21.302], [4.791, 1.318, 16.86], [4.681, 4.876, 18.839], [4.902, 0.97, 12.421], [2.053, 0.122, 21.53], [10.125, 7.018, 18.093], [2.404, 3.176, 17.273]]}, "run_times": ["melt and quench of 2 cells with the learned potential PET-MAD, 64 runs (186 atoms): 2,482 to 6,458 s each on 4 vCPUs (AMD EPYC, Intel Xeon).", "r²SCAN relaxation, 127 runs (186 atoms): 178 to 1,046 s each on 16 vCPUs (AMD EPYC, Intel Xeon).", "HSE06 single point, 4 runs (186 atoms): 775 to 1,343 s each on 16 vCPUs (AMD EPYC, Intel Xeon)."]}